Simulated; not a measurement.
{"formula": "Ca2PdPt2", "space_group": "C2/c", "property": "plasma frequency and Fermi velocity", "method": {"name": "r²SCAN", "program": "The DFT code and BoltzTraP2 26.3.1", "known_error": "In our tests on 28 metals, its plasma frequencies missed the measured ones by 13% in the median and were mostly too high, most of all in the magnets Fe and FeSn, at 1.7 and 2.6 times the measured."}, "notes": ["BoltzTraP2 interpolated the bands from 1957 irreducible k-points. The sums over the Fermi surface are at 300 K, without spin–orbit coupling. The plasma frequency is Drude's, unscreened. All electrons are taken to have one mean free path λ, which isn't calculated. Correlations that make electrons heavier are left out."], "structure": {"cell": {"a": 9.474, "b": 5.474, "c": 8.289, "beta": 104.85}, "sites": [["Ca", "8f", 0.1512, 0.139, 0.1545], ["Pd", "4e", 0, 0.6686, 0.25], ["Pt", "8f", 0.1298, 0.3674, 0.5028]], "relaxed_in": "r²SCAN", "starting_structure": "a calculated one from the Alexandria database"}, "values": {"plasma_frequency_eV": 3.07, "rms_fermi_velocity_1e5_m_per_s": 4.71, "resistivity_times_mean_free_path_1e-16_ohm_m2": 26.7, "lowest_plasma_frequency_eV": 2.5, "highest_plasma_frequency_eV": 3.75, "resistivity_times_mean_free_path_along_best_axis_1e-16_ohm_m2": 17.7, "resistivity_times_mean_free_path_along_worst_axis_1e-16_ohm_m2": 39.0}, "ground_state": {"method": "r²SCAN", "program": "dft", "energy_above_hull_meV_per_atom": 45, "magnetic_order": "none"}, "notes_on_the_results": {"notes": ["The plasma frequency is 3.75 eV at 14° from a, 2.84 along b and 2.50 at 14° from the normal to the ab plane, with a root mean square of 3.07. On their own k-mesh, these sums have 0.34 states per eV and atom at the Fermi level.", "The resistivity times λ is 17.7 × 10⁻¹⁶ Ω m² at 16° from a, 33.0 along b and 39.0 at 16° from the normal to the ab plane, with a harmonic mean of 26.7.", "The remaining notes are on the crystal's structure and ground state.", "Another structure of this formula, one from Alexandria in space group Immm, lies 42 meV per atom below the crystal."]}, "run_times": {"this_property": ["r²SCAN single point with band energies, 8 runs (10 atoms, 245 k-points): from 13 s (bands at 115 k-points) to 74 s (bands at 979 k-points) on 16 vCPUs, summing to 4.2 min.", "BoltzTraP2, band interpolation and Boltzmann transport, 4 runs (10 atoms, 5 bands): from 9 s (115 irreducible k-points) to 47 s (1,957 irreducible k-points) on 4 vCPUs (AMD EPYC), summing to 77 s.", "Together these used 73 vCPU-minutes."]}}